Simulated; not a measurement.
{"formula": "SrCaCd2Pb2", "space_group": "P3m1", "property": "orbital make-up of the electronic states", "method": {"name": "r²SCAN, with Löwdin's projections of the states", "program": "our DFT code", "known_error": "In our tests on 61 crystals, our DFT code and VASP agreed within 0.05 eV on a centre and 1 point on a share nine times in ten, but another choice of orbitals often changes a share by 10 to 60% of itself, and typically moves a centre by 0.1 eV, or by 0.3 for an early metal's d and 0.7 for a metal's p."}, "notes": ["Our DFT code projects the states on free atoms' orbitals, made orthogonal by Löwdin's method, and our own script averages over energy, so counts and shares are approximate.", "A shell's centre is the mean energy of the middle 80% of its filled states, over all its element's atoms, and its marks are the means around their 10% and 90% points. Its count includes its share of the bonds, so a formally empty shell has one too.", "In our tests against measurement (in arXiv:1505.05245 and arXiv:2007.11150), r²SCAN put the d states of Zn and Cd 1.6 to 3.2 eV too high.", "Energies are from the Fermi level, and states are counted down to −17 eV. A shell may have gaps between its marks, so its centre is a mean and needn't be a level. Weight in a distant band can pull a mark far out, and the centre too.", "Densities of states are of both spins, and are converged to about 5%, except beside narrow peaks and in dips. Those at the Fermi level are averaged over about 0.1 eV, so beside a steep edge they take in its tail.", "The rest of the states lies in shells that aren't named, such as most elements' outer s, or in no orbital, as between the atoms. Most metals' empty p shells aren't projected on, so their neighbours' counts and shares take in part of that weight.", "The empty d shells of Sr and Ca are projected on for the shares, and not for the counts.", "The d shells of Sr and Ca are wide enough to take in part of the neighbours' states, so their weight at the Fermi level can be too high.", "These states are calculated without spin–orbit coupling, which would split Pb 6p."], "structure": {"cell": {"a": 4.993, "c": 8.104}, "sites": [["Sr", "1a", 0, 0, 0], ["Ca", "1a", 0, 0, 0.4978], ["Cd", "1b", "1/3", "2/3", 0.3088], ["Cd", "1c", "2/3", "1/3", 0.7905], ["Pb", "1b", "1/3", "2/3", 0.6978], ["Pb", "1c", "2/3", "1/3", 0.2107]], "relaxed_in": "r²SCAN", "starting_structure": "a calculated one from the Open Quantum Materials Database"}, "values": {"filled_shells": {"Cd 4d": {"electrons_per_atom": 10.0, "centre_eV": -9.64, "lower_mark_eV": -10.0, "upper_mark_eV": -9.3}, "Pb 6s": {"electrons_per_atom": 1.8, "centre_eV": -9.23, "lower_mark_eV": -10.3, "upper_mark_eV": -5.9}, "Pb 6p": {"electrons_per_atom": 4.1, "centre_eV": -2.37, "lower_mark_eV": -4.8, "upper_mark_eV": -1.1}}, "states_at_the_fermi_level_per_eV_per_atom": 0.092, "mean_states_per_eV_per_atom_in_ranges_from_the_fermi_level": {"−1.5 to 0 eV": 0.29, "−0.3 to 0 eV": 0.054, "0 to 0.3 eV": 0.16, "0 to 1.5 eV": 0.53}, "shares_at_the_fermi_level_percent": {"Pb 6p": 33, "Sr 4d": 19, "Ca 3d": 14, "Pb 6s": 3, "Cd 4d": 1, "the rest": 30}, "states_at_the_fermi_level_per_eV_per_atom_of_its_element": {"Sr 4d": 0.11, "Ca 3d": 0.077, "Cd 4d": 0.003, "Pb 6s": 0.009, "Pb 6p": 0.09}}, "ground_state": {"method": "r²SCAN", "program": "our DFT code", "energy_above_hull_meV_per_atom": 2, "magnetic_order": "none"}, "notes_on_the_results": {"notes": ["Within 1.5 eV of the Fermi level the density of states, per eV and atom and averaged over about 0.1 eV, is highest (0.88) at +0.80 eV. Within 1.5 eV of the Fermi level it is lowest (0.051) at −0.10 eV.", "The remaining notes are on the crystal's structure and ground state.", "Spin–orbit coupling takes the ground state's density of states at the Fermi level from 0.09 to 0.13 per eV per atom."]}, "run_times": {"this_property": ["Our DFT code, r²SCAN single point with density of states, 2 runs (6 atoms, 320 k-points, 1,800-point k-mesh for the density of states): 30 to 34 s each on 16 vCPUs (Intel Xeon).", "Of these, the runs added for the analysis of the shells (methods run: r²SCAN) used 9.1 vCPU-minutes.", "Of these, the runs added for the analysis of the Fermi level (methods run: r²SCAN) used 8.0 vCPU-minutes.", "A calculation may also rest on runs that weren't added for it."]}}